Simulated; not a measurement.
{"formula": "BaAs", "space_group": "Immm", "property": "band gap under pressure", "method": {"name": "r²SCAN+rVV10, from cells of slightly less and more volume with the shape and atoms relaxed, at 0 K", "program": "dft", "known_error": "In our tests of r²SCAN on nine mostly stiff crystals without moments, the gap's dE/d ln V was on average 1.0 eV from the measured one and its dE/dP 7 meV per GPa, though a soft crystal's error per GPa can be many times that."}, "caution": "Some of these results are doubtful; see the notes after them.", "structure": {"cell": {"a": 4.859, "b": 7.247, "c": 8.543}, "sites": [["Ba", "4i", 0, 0, 0.2706], ["As", "4g", 0, 0.3293, 0]], "relaxed_in": "r²SCAN+rVV10", "starting_structure": "a calculated one from the Open Quantum Materials Database"}, "values": {"gap_slope_with_pressure_meV_per_GPa": -2.1, "gap_slope_with_log_volume_eV": 0.07, "least_direct_gap_slope_with_log_volume_eV": 1.56, "hydrostatic_bulk_modulus_GPa": 34.2}, "ground_state": {"method": "r²SCAN+rVV10", "program": "dft", "energy_above_hull_meV_per_atom": 48, "band_gap_eV": 0.41, "magnetic_order": "none"}, "notes_on_the_results": {"notes": ["With 2% less and more volume (steps of 0.02 in ln V), and the shape and atoms relaxed, the pressure changes by +0.71 and −0.66 GPa, which is a bulk modulus of 34.2 GPa. Each 1% of volume changes a by 0.45%, b by 0.24% and c by 0.30%.", "The r²SCAN+rVV10 gap changes by −2 meV when squeezed and by +1 meV when stretched, so dE/d ln V is 0.07 eV and dE/dP is −2.1 meV per GPa.", "The least direct gap changes by −32 meV when squeezed and by +30 meV when stretched, so its dE/d ln V is 1.56 eV and its dE/dP is −45.8 meV per GPa.", "A slope of under 1 eV in the volume is within the method's error, so even its sign is unsure.", "The remaining notes are on the crystal's structure and ground state.", "Another structure of this formula, one built by analogy with a form of SrAs, in space group P-62m, lies 47 meV per atom below the crystal.", "In r²SCAN+rVV10, a gap as narrow as this crystal's is often half the real one, or less."]}, "run_times": {"this_property": ["r²SCAN+rVV10 relaxation in a fixed cell, 5 runs (4 atoms, 288 k-points): from 5 s (1 step) to 9 s (4 steps) on 16 vCPUs, summing to 35 s.", "r²SCAN+rVV10 relaxation in a fixed cell (4 atoms, 288 k-points, 1 step): 10 s on 4 vCPUs (AMD EPYC).", "r²SCAN+rVV10 single point with band energies, 3 runs (4 atoms, 192 k-points, bands at 55 k-points): 8 to 9 s each on 4 vCPUs (AMD EPYC), summing to 25 s.", "Together these used 12 vCPU-minutes."]}}